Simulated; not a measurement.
{"formula": "MgV4O9", "space_group": "P4/n", "property": "magnetic ordering temperature, exchange couplings and magnons", "method": {"name": "r²SCAN+U (U = 1 eV on V) fit to collinear orders' energies, with a classical Monte Carlo", "program": "The DFT code and UppASD 6.0.2", "known_error": "On oxides and fluorides with a U it was mostly too low, and came within a quarter of the measured ordering temperature for 7 of 9 in our first test but only 1 of 11 in a second, where it gave 0.1 to 2 times the measured one, and it was far too high for a ferromagnetic iodide."}, "notes": ["The couplings are from the energies of collinear orders, with the relaxed crystal held. 23 runs were made, in cells of up to 56 atoms. The k-meshes have 16 to 45 points.", "The magnons are from linear spin-wave theory without anisotropy.", "The Curie–Weiss temperature is much rougher than an ordering temperature, and can have the wrong sign where couplings compete.", "A coupling's neighbours are the number of such pairs that an atom of its first site has, on average.", "With the same couplings, quantum spins S would have mean-field and Curie–Weiss temperatures (S + 1)/S times as large as these classical ones.", "With a U the couplings and magnons may still be too strong. Classical spins order too low, which can hide that in the temperature.", "The remaining notes are on the crystal's structure and ground state.", "r²SCAN+U can choose the wrong magnetic order, or give one to a crystal that really has none.", "A U can give moments to a compound with one d electron that really has none, as it does the metal SrVO₃, and VO₂, whose ions really pair."], "caution": "Some of these results are doubtful; see the notes after them.", "values": {"neel_temperature_K": 11, "mean_field_temperature_K": 23, "curie_weiss_temperature_K": -5.9, "model_keeps_the_order": true, "magnon_bandwidth_meV": 19, "fastest_magnon_speed_km_per_s": 2.0, "mean_spins_with_what_they_induce_μB": {"V": 1.0}, "chief_couplings": [{"pair": "V–V", "distance_Å": 2.97, "neighbours": 1, "spins": "opposed", "J_meV": 0.98}, {"pair": "V–V", "distance_Å": 3.03, "neighbours": 2, "spins": "parallel", "J_meV": 1.58}, {"pair": "V–V", "distance_Å": 3.44, "neighbours": 2, "spins": "opposed", "J_meV": -2.34}, {"pair": "V–V", "distance_Å": 3.83, "neighbours": 1, "spins": "parallel", "J_meV": -0.91}, {"pair": "V–V", "distance_Å": 4.36, "neighbours": 1, "spins": "opposed", "J_meV": 0.15}, {"pair": "V–V", "distance_Å": 4.4, "neighbours": 2, "spins": "parallel", "J_meV": 0.23}, {"pair": "V–V", "distance_Å": 4.82, "neighbours": 2, "spins": "parallel", "J_meV": 0.13}, {"pair": "V–V", "distance_Å": 4.87, "neighbours": 1, "spins": "parallel", "J_meV": -0.68}, {"pair": "V–V", "distance_Å": 5.34, "neighbours": 2, "spins": "opposed", "J_meV": -0.13}, {"pair": "V–V", "distance_Å": 5.77, "neighbours": 1, "spins": "opposed", "J_meV": -0.09}, {"pair": "V–V", "distance_Å": 5.9, "neighbours": 2, "spins": "parallel", "J_meV": -0.01}, {"pair": "V–V", "distance_Å": 5.93, "neighbours": 2, "spins": "opposed", "J_meV": 0.09}, {"pair": "V–V", "distance_Å": 5.93, "neighbours": 4, "spins": "opposed", "J_meV": -0.02}]}, "structure": {"origin_choice": 2, "cell": {"a": 8.165, "c": 4.821}, "sites": [["Mg", "2c", 0.25, 0.25, 0.317], ["V", "8g", 0.0338, 0.6584, 0.1401], ["O", "2a", 0.25, 0.75, 0], ["O", "8g", 0.0138, 0.3164, 0.5376], ["O", "8g", 0.0472, 0.1455, 0.0426]], "relaxed_in": "r²SCAN+U (U = 1 eV on V)", "starting_structure": "a calculated one from the Alexandria database"}, "ground_state": {"method": "r²SCAN+U", "program": "dft", "energy_above_hull_meV_per_atom": 57, "magnetic_order": "antiferromagnetic"}, "notes_on_the_results": {"notes": ["They are fitted to E = −Σ J e·e over pairs of unit vectors, so a positive J favours parallel spins. There are 16 couplings, out to 6.6 Å, which take in those of longer bonds. Of the couplings, 2 are too small to tell from none, and taken as none. The fit has no separate term for one bond within that reach. The fit misses the energies by 0.01 meV per spin, where those energies span 8.3 meV per spin.", "All of one atom's couplings add up to: V +6.05 meV. In such a sum each counts as positive where it favours this order. In the model, parallel spins lie 3.8 meV per spin above this order, with the structure held.", "In the model this order is stable against every small turn, so no spiral, canting or other order lies lower.", "Couplings that oppose this order cancel 33% of those that favour it. The Monte Carlo's figure is sensitive to errors in that share."]}, "run_times": {"this_property": ["r²SCAN+U single point, 3 runs (28 atoms, 45 k-points, spin-polarised): 22 to 37 s each on 4 vCPUs (AMD EPYC), summing to 93 s.", "r²SCAN+U single point, 20 runs (spin-polarised): from 11 s to 39 s (both of those: 28 atoms, 45 k-points) on 16 vCPUs, summing to 6.4 min.", "UppASD, classical Heisenberg Monte Carlo temperature scan with the model's ground state and spin waves (8 spins and 92 couplings per cell, supercells of some thousands of spins): 17 s on 16 vCPUs (AMD EPYC).", "Together these used 1.9 vCPU-hours."]}}